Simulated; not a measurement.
{"formula": "La4Cu5As8", "space_group": "Amm2", "property": "electric field gradients and quadrupole couplings", "method": {"name": "r²SCAN", "program": "dft", "known_error": "In our tests on 74 crystals, 83 quadrupole couplings of various elements lay typically 10% from the measured ones, and within 25% four times in five, though small ones can be far off."}, "notes": ["The gradients are for atoms at rest. Vzz is the tensor's principal value of largest size. A coupling is the size of eQVzz/h, for the isotope's tabulated quadrupole moment Q (Stone, IAEA, INDC(NDS)-0833, 2021). A site's number counts its element's sites in the structure's order."], "caution": "Some of these results are doubtful; see the notes after them.", "structure": {"cell": {"a": 5.807, "b": 5.805, "c": 20.287}, "sites": [["La", "2a", 0, 0, 0], ["La", "2a", 0, 0, 0.242], ["La", "2b", 0.5, 0, 0.5001], ["La", "2b", 0.5, 0, 0.7422], ["Cu", "2a", 0, 0, 0.6794], ["Cu", "8f", 0.2541, 0.2448, 0.3705], ["As", "2a", 0, 0, 0.442], ["As", "2a", 0, 0, 0.8012], ["As", "2b", 0.5, 0, 0.2979], ["As", "2b", 0.5, 0, 0.9412], ["As", "8f", 0.2699, 0.2302, 0.1201]], "relaxed_in": "r²SCAN", "starting_structure": "a calculated one from the Materials Project"}, "values": {"sites": {"La1": {"Vzz_1e21_V_per_m2": 1.46, "asymmetry": 0.18, "isotope": "139La", "quadrupole_coupling_size_MHz": 7.28, "highest_NQR_line_MHz": 1.55}, "La2": {"Vzz_1e21_V_per_m2": 2.49, "asymmetry": 0.54, "isotope": "139La", "quadrupole_coupling_size_MHz": 12.4, "highest_NQR_line_MHz": 2.57}, "La3": {"Vzz_1e21_V_per_m2": 1.0, "asymmetry": 0.18, "isotope": "139La", "quadrupole_coupling_size_MHz": 4.98, "highest_NQR_line_MHz": 1.06}, "La4": {"Vzz_1e21_V_per_m2": 2.61, "asymmetry": 0.47, "isotope": "139La", "quadrupole_coupling_size_MHz": 13.0, "highest_NQR_line_MHz": 2.72}, "Cu1": {"Vzz_1e21_V_per_m2": -1.04, "asymmetry": 0.05, "Vzz_axis": "along c (towards a neighbouring As)", "isotope": "63Cu", "quadrupole_coupling_size_MHz": 5.52, "highest_NQR_line_MHz": 2.76}, "Cu2": {"Vzz_1e21_V_per_m2": 0.8, "asymmetry": 0.81, "Vzz_axis": "at 82° to its shortest bond (to As)", "isotope": "63Cu", "quadrupole_coupling_size_MHz": 4.28, "highest_NQR_line_MHz": 2.36}, "As1": {"Vzz_1e21_V_per_m2": 1.85, "asymmetry": 0.09, "isotope": "75As", "quadrupole_coupling_size_MHz": 13.9, "highest_NQR_line_MHz": 6.98}, "As2": {"Vzz_1e21_V_per_m2": 7.09, "asymmetry": 0.03, "isotope": "75As", "quadrupole_coupling_size_MHz": 53.3, "highest_NQR_line_MHz": 26.7}, "As3": {"Vzz_1e21_V_per_m2": 1.25, "asymmetry": 0.26, "isotope": "75As", "quadrupole_coupling_size_MHz": 9.43, "highest_NQR_line_MHz": 4.77}, "As4": {"Vzz_1e21_V_per_m2": 1.73, "asymmetry": 0.07, "isotope": "75As", "quadrupole_coupling_size_MHz": 13.0, "highest_NQR_line_MHz": 6.52}, "As5": {"Vzz_1e21_V_per_m2": -27.2, "asymmetry": 0.15, "isotope": "75As", "quadrupole_coupling_size_MHz": 205, "highest_NQR_line_MHz": 103}}}, "ground_state": {"method": "r²SCAN", "program": "dft", "energy_above_hull_meV_per_atom": 10, "magnetic_order": "none"}, "notes_on_the_results": {"notes": ["At Cu1, a coarser mesh of k-points changes the gradient by 14%.", "By Löwdin's projections, Cu1's d orbitals hold 9.72 electrons, and dxy + dx²−y² − (dxz + dyz)/2 − dz² is −0.01, with z along the axis of Vzz; Cu2's d orbitals hold 9.75 electrons, and dxy + dx²−y² − (dxz + dyz)/2 − dz² is 0.00, with z along the axis of Vzz. These counts move charge from anions to cations, so they compare only between sites with like neighbours, and to about 0.03 electron. A positive imbalance makes Vzz more positive, but uneven p orbitals, which aren't counted, often outweigh it.", "At La1, La2, La3, La4, As1, As2, As3, As4 and As5, a coarser mesh of k-points may change the gradient by up to a quarter, or by 0.04 × 10²¹ V/m² where it is small.", "Where the asymmetry is near 1, Vzz's sign and axis say little."]}, "run_times": {"this_property": ["r²SCAN single point with electric field gradients, 2 runs (17 atoms): 70 s (280 k-points) and 95 s (576 k-points) on 16 vCPUs (Intel Xeon).", "r²SCAN single point (17 atoms, 280 k-points): 90 s on 16 vCPUs (Intel Xeon).", "Together these used 68 vCPU-minutes."]}}